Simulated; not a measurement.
{"formula": "CuGa2Se3Cl", "space_group": "Cm", "property": "spin–orbit splittings at the band edges", "method": {"name": "r²SCAN with spin–orbit coupling", "program": "our DFT code", "known_error": "In our tests on 11 semiconductors with no atom heavier than tellurium, r²SCAN's split-off energies were typically 5% under the measured ones (in Carrier and Wei, arXiv:cond-mat/0403409), while its gaps are usually too narrow, and its spin splittings have had only one test against measurement (Sakano et al., arXiv:1205.3005)."}, "notes": ["The bands, and so the gap, were made self-consistent with spin–orbit coupling, with no atom moved.", "Coordinates of k are in the reciprocal axes of the conventional cell.", "The remaining notes are on the crystal's structure and ground state.", "r²SCAN binds monovalent Cu in halides too weakly against divalent Cu and the metal, by 0.3 to 0.5 eV for each Cu atom in our tests against measurement. So it makes the real CuCl, CuBr and CuI unstable, and halides with less Cu too stable.", "r²SCAN+rVV10 puts Cu's and Ag's filled d levels too high, so such a compound's gap is typically 0.6 to 1.1 eV too narrow, and can close."], "caution": "Some of these results are doubtful; see the notes after them.", "structure": {"cell": {"a": 12.69, "b": 3.849, "c": 6.833, "beta": 98.92}, "sites": [["Cu", "2a", 0, 0, 0], ["Ga", "2a", 0.2477, 0, 0.7411], ["Ga", "2a", 0.4921, 0, 0.4877], ["Se", "2a", 0.4384, 0, 0.8122], ["Se", "2a", 0.6879, 0, 0.5351], ["Se", "2a", 0.9277, 0, 0.297], ["Cl", "2a", 0.1881, 0, 0.0303]], "relaxed_in": "r²SCAN+rVV10", "starting_structure": "a calculated one, made by putting other elements into a structure from the Materials Project or the Crystallography Open Database and relaxing it with the learned potential PET-OMat"}, "values": {"r²SCAN_gap_without_the_coupling_eV": 0.93, "r²SCAN_gap_with_the_coupling_eV": 0.93, "valence_top_at": "zone-boundary point k = (1, 0, 0)", "conduction_bottom_at": "Γ", "valence_spin_splitting_meV": 0, "valence_spin_splitting_coefficient_α_eV_Å": "under 0.05", "conduction_spin_splitting_meV": 0, "conduction_spin_splitting_coefficient_α_eV_Å": 0.18}, "ground_state": {"method": "r²SCAN+rVV10", "program": "our DFT code", "energy_above_hull_meV_per_atom": 31, "magnetic_order": "none"}, "repeats": [{"of": "a study of the band edges with spin–orbit coupling", "report": ["VASP calculated the crystal again in r²SCAN with spin–orbit coupling, self-consistently and with no atom moved. VASP's levels were taken at the k-points of our DFT code's edges. The bands without the coupling are our DFT code's, and so is the finding of which levels have opposed spins.", "Band gap with the coupling: 0.91 eV, indirect, from the zone-boundary point k = (1, 0, 0) to Γ. At the conduction edge's k-point the direct gap is only 14 meV wider. Here k is in the reciprocal axes of the conventional cell.", "Without the coupling, neither edge is a threefold level that lies clear of the other bands, so no split-off energy is given.", "Spins at the valence edge: the band's two branches lie within 1 meV of each other. Near the zone-boundary point k = (1, 0, 0) they have no splitting that is linear in k, or one with a coefficient under 0.05 eV Å. The fit gives about 0.029, which is too small for this tool to resolve.", "Spins at the conduction edge: the band's two branches lie within 1 meV of each other. Near Γ they part by 2αk, with a linear coefficient α of 0.18 eV Å along [0 1 0], 0.10 along [1 0 0], and next to nothing at right angles to both."]}], "notes_on_the_results": {"notes": ["r²SCAN's gap with the coupling, 0.93 eV, is well under HSE06's with spin–orbit coupling, 1.76, which can make the spin splittings many times too large.", "Without the coupling, neither edge is a threefold level that lies clear of the other bands, so no split-off energy is given.", "Spins at the valence edge: the band's two branches lie within 1 meV of each other. Near the zone-boundary point k = (1, 0, 0) they have no splitting that is linear in k, or one with a coefficient under 0.05 eV Å. The fit gives about 0.029, which is too small to be resolved here.", "Spins at the conduction edge: the band's two branches lie within 1 meV of each other. Near Γ they part by 2αk, with a linear coefficient α of 0.18 eV Å along [0 1 0], 0.10 along [1 0 0], and next to nothing at right angles to both. The spins circle round the point at right angles to k, in Rashba's pattern. Their component along any one axis makes up at most 74% of their squared length, with each direction of k weighted by its splitting squared. Rashba's pattern makes up 93% of the spins' squared length, with the same weights."]}, "run_times": {"this_property": ["Our DFT code, r²SCAN single point, 2 runs (7 atoms): 10 s (60 k-points) and 13 s (240 k-points) on 4 vCPUs (Intel Xeon).", "Our DFT code, r²SCAN single point with band energies (7 atoms, 128 k-points, bands at 214 k-points): 13 s on 16 vCPUs (Intel Xeon).", "Our DFT code, r²SCAN single point with band energies (7 atoms, 128 k-points, bands at 16 k-points): 19 s on 4 vCPUs (Intel Xeon).", "Our DFT code, r²SCAN+SOC single point with band energies (7 atoms, 96 k-points, with a search for the band edges over many further k-points): 26 s on 16 vCPUs (AMD EPYC).", "Together these used 13 vCPU-minutes."]}}